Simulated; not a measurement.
{"formula": "Ti6PtAs2", "space_group": "P-62m", "property": "plasma frequency and Fermi velocity", "method": {"name": "r²SCAN", "program": "The DFT code and BoltzTraP2 26.3.1", "known_error": "In our tests on 28 metals, its plasma frequencies missed the measured ones by 13% in the median and were mostly too high, most of all in the magnets Fe and FeSn, at 1.7 and 2.6 times the measured."}, "notes": ["BoltzTraP2 interpolated the bands from 140 irreducible k-points. The sums over the Fermi surface are at 300 K, without spin–orbit coupling. The plasma frequency is Drude's, unscreened. All electrons are taken to have one mean free path λ, which isn't calculated. Correlations that make electrons heavier are left out."], "structure": {"cell": {"a": 7.035, "c": 3.419}, "sites": [["Ti", "3f", 0.4137, 0, 0], ["Ti", "3g", 0.7363, 0, 0.5], ["Pt", "1a", 0, 0, 0], ["As", "2d", "1/3", "2/3", 0.5]], "relaxed_in": "r²SCAN", "starting_structure": "a calculated one from the Alexandria database"}, "values": {"plasma_frequency_eV": 3.14, "rms_fermi_velocity_1e5_m_per_s": 2.88, "resistivity_times_mean_free_path_1e-16_ohm_m2": 15.1, "lowest_plasma_frequency_eV": 2.08, "highest_plasma_frequency_eV": 4.57, "resistivity_times_mean_free_path_along_best_axis_1e-16_ohm_m2": 7.3, "resistivity_times_mean_free_path_along_worst_axis_1e-16_ohm_m2": 32.4}, "ground_state": {"method": "r²SCAN", "program": "dft", "energy_above_hull_meV_per_atom": 41, "magnetic_order": "none"}, "notes_on_the_results": {"notes": ["The plasma frequency is 2.08 eV in the ab plane and 4.57 along c, with a root mean square of 3.14. On their own k-mesh, these sums have 0.74 states per eV and atom at the Fermi level.", "The resistivity times λ is 32.4 × 10⁻¹⁶ Ω m² in the ab plane and 7.30 along c, with a harmonic mean of 15.1."]}, "run_times": {"this_property": ["r²SCAN single point with band energies, 2 runs (9 atoms, 432 k-points): 23 s (bands at 64 k-points) and 24 s (bands at 140 k-points) on 4 vCPUs (AMD EPYC).", "r²SCAN single point with band energies (9 atoms, 432 k-points, bands at 320 k-points): 22 s on 16 vCPUs (AMD EPYC).", "BoltzTraP2, band interpolation and Boltzmann transport, 2 runs (9 atoms, 9 bands): 3 s (64 irreducible k-points) and 4 s (140 irreducible k-points) on 4 vCPUs (AMD EPYC).", "Together these used 9.5 vCPU-minutes."]}}